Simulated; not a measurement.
{"step": "TaNBr* → TaN* + Br*", "face": "ε-TaN(10-11)", "about": "Part of a network of reactions for the thermal atomic layer deposition of TaN on itself. The slab was cut from the crystal at rev-vdW-DF2's lattice (a = 5.210, c = 2.913 Å), and is 9.2 Å thick, with its lowest 58% of atoms held and N outermost. In rev-vdW-DF2 it had the lowest surface energy of 12 endings with the film's own formula, of 4 low-index faces that aren't polar, each in its smallest cell. In rev-vdW-DF2's tests of this slab with Cl, CO and an adatom, a finer k-mesh than the energies' moved an energy of adsorption by up to 0.02 eV (0.7%), a wider cell (where the site was the same) by 0.006 eV (0.3%), and more held layers by 0.03 eV (1.1%), where the percentages are of those energies' mean size. Vibrations are taken on a rigid slab, so by the reduced mass the stretch of a bond to one of its N, other than H's, can be a quarter or more too low. The film is taken to be this form of the crystal, though it may grow in another, or be amorphous.", "method": "Plane-wave PAW DFT in our DFT code. rev-vdW-DF2 made the structures and vibrations, from starts that learned potentials proposed, and r²SCAN+rVV10, optB88-vdW and RPBE are single points on those structures. optB88-vdW is close kin to rev-vdW-DF2, so their agreement shows little, and RPBE has no dispersion, so it binds large fragments too weakly. A star marks what is adsorbed. Each fragment is alone in its cell on a clean face, where a film that grows is crowded and rough. Energies are electronic, with no zero-point energy unless they say so. The slab is Ta48N48, with its lowest 56 atoms held, in a cell of 1.12 nm² by 25 Å, with a dipole correction. Its k-mesh is 2×2 shifted for structures and 3×3 shifted for energies, which are extrapolated from a Gaussian smearing of 0.2 eV. Each energy had a search for lower electronic states. rev-vdW-DF2's also tested for a magnet, and the other methods have spin only where it found one. Wavenumbers are with the slab held still, so by the reduced mass the stretch of a bond to one of its atoms is too low, by up to about half where that atom is much the lighter. Reactants and products are each at their lowest found, and apart, from runs that aren't among those timed here. Atoms count as bonded within 1.22 times the sum of their covalent radii plus 0.1 Å, and hollows of different stacking aren't told apart.", "search": "The learned potential PET-MAD began 18 scans and 40 guesses with the bonds half made, and refined the lowest, which it also tried at 24 other places. Another learned potential climbed from 32 copies of the lowest tops. DFT tried 4 of the lowest paths, and a lower one may exist. Moves between sites and conformers are taken to be faster than the step. One calculator jumped between all these structures, which is the likely cause of any warning on its trajectory's energy.", "known_errors": ["Against 15 barriers of small molecules on Ru, Rh, Ir and NiAl, derived from measurements (three are those of functionals that match molecular beams, one of them RPBE), the mean absolute error was 0.41 eV (46% of the mean size) in rev-vdW-DF2, 0.50 (55%) in r²SCAN+rVV10, 0.35 (39%) in optB88-vdW and 0.16 (18%) in RPBE. On average rev-vdW-DF2 put the 7 from the gas 0.56 eV (77%) too low, the 5 splittings on the surface 0.29 eV (31%) too low and the 3 recombinations 0.28 eV (22%) too high. In rev-vdW-DF2, 29 differences between them of over 0.2 eV (0.87 on average) were 58% off, and 86% had the right sign. So rev-vdW-DF2 missed our pass mark (0.2 eV and 25%, with differences under 50% off and 85% right in sign). RPBE met it. Trends between faces are barely tested. No measured case had a halogen, a precursor or a large ligand, or was on Mo or a silicide.", "In all 26 whole reactions that were checked against tabulated enthalpies (of metal halides, carbonyls and RuO₄), all four methods put the way from the gaseous precursor to the film too far uphill, by a mean 1.6 to 1.9 eV a molecule (47% to 57% of the mean size). Their spread doesn't show this error, and how it's shared among the steps is unknown.", "A random 162 steps were searched again on PET-MAD alone, about three times as hard and from another seed. In rev-vdW-DF2 its top was over 0.1 eV lower (about 14% of a typical barrier) in 24, and that much higher in 11. Only 10 of the lower ones were converged saddles that lead to the products, and those were at most 0.5 eV lower.", "As a test of the program alone, VASP made r²SCAN+rVV10 single points on the same structures for 1099 steps of smaller fragments without spin. Its barriers differed from our DFT code's by a mean 0.004 eV (0.6% of their mean size), and by at most 0.03."], "outcome": "The top is a saddle that was converged on DFT's forces, with a negative curvature along its mode. DFT relaxations from its two sides gave the structures before and after it. Those could stop at 0.05 eV/Å, so either may be a shelf and no true minimum.", "top_above_the_reactants_eV": {"rev-vdW-DF2": 0.38, "r²SCAN+rVV10": 0.37, "optB88-vdW": 0.3, "RPBE": 0.47, "range": "0.17 eV, 45% of their mean size (0.08 eV without RPBE)"}, "reaction_energy_eV": {"rev-vdW-DF2": 0.06, "r²SCAN+rVV10": 0.09, "optB88-vdW": -0.01, "RPBE": 0.23, "range": "0.24 eV, of values near zero (0.10 eV without RPBE)", "signs": "too near zero to tell"}, "rates": {"about": "By transition-state theory, at kT/h over the highest in free energy of the top and the two sides, with no tunnelling, diffusion or count of equivalent paths. Where two fragments meet, a constant is per site, and is to be multiplied by both coverages. The adsorbate's atoms vibrate harmonically on a rigid slab, with imaginary modes and those under 50 cm⁻¹ raised to that, which understates the entropy of what is loosely bound.", "°C": [200, 300, 400], "forward": {"rev-vdW-DF2_zero_point_change_to_the_top_eV": -0.01, "rev-vdW-DF2_prefactor_over_the_top_at_300_°C_per_s": "2.1e+12", "log10_rate_constant_per_s": {"rev-vdW-DF2": [8.3, 9.0, 9.5], "r²SCAN+rVV10": [8.4, 9.1, 9.6], "optB88-vdW": [9.1, 9.7, 10.1], "RPBE": [7.4, 8.2, 8.8], "range": [1.7, 1.5, 1.3], "range_without_RPBE": [0.8, 0.7, 0.6]}}, "backward": {"rev-vdW-DF2_zero_point_change_to_the_top_eV": 0.0, "rev-vdW-DF2_prefactor_over_the_top_at_300_°C_per_s": "2.1e+12", "log10_rate_constant_per_s": {"rev-vdW-DF2": [9.0, 9.6, 10.0], "r²SCAN+rVV10": [9.3, 9.9, 10.2], "optB88-vdW": [9.0, 9.6, 10.0], "RPBE": [9.8, 10.3, 10.6], "range": [0.8, 0.7, 0.6], "range_without_RPBE": [0.3, 0.3, 0.2]}}}, "in_rev-vdW-DF2": {"apart": {"TaNBr*": "Ta to 2 N and 4 Ta; N to 2 Ta", "TaN*": "Ta to 1 N and 4 Ta; N to 2 Ta", "Br*": "Br to 2 Ta"}, "along_the_path": {"before": {"eV_against_the_top_on_the_structures_mesh": -0.21, "parting_Ta1–Br2_Å": 2.69, "bonded": "Ta to 1 N and 4 Ta; Br to 1 Ta; N to 2 Ta"}, "top": {"eV_against_the_top_on_the_structures_mesh": 0.0, "parting_Ta1–Br2_Å": 3.33, "bonded": "Ta to 1 N and 4 Ta; Br to 1 Ta; N to 2 Ta"}, "after": {"eV_against_the_top_on_the_structures_mesh": -0.35, "parting_Ta1–Br2_Å": 4.17, "bonded": "Ta to 1 N and 4 Ta; Br to 2 Ta; N to 2 Ta"}}, "at_the_top": {"bonds_to_the_slab_Å": {"Ta1–N(s)": [2.13], "Ta1–Ta(s)": [2.68, 2.77, 3.12, 3.17], "Br2–Ta(s)": [2.6], "N3–Ta(s)": [2.07, 2.2]}, "own_bonds_Å": {"Ta1–N3": 1.89}, "bader_charge_e": -1.04, "bader_charges_e": {"Ta1": 1.02, "Br2": -0.61, "N3": -1.45}, "work_function_eV": {"clean": 4.28, "with_it": 4.31}, "d_band_centre_of_the_bonded_atoms_when_clean_eV": 0.9, "largest_move_of_a_slab_atom_Å": 0.26, "wavenumbers_cm-1": "61i 44 102 128 164 173 331 504 722", "structure_Å": "Ta1 0.00 0.00 1.17; Br2 -0.75 -3.15 1.94; N3 -1.30 1.33 0.84; Ta(s) 0.98 0.26 -1.31; Ta(s) -2.48 0.31 -0.70; Ta(s) -0.41 2.71 -0.43; Ta(s) -0.46 -2.20 -0.46; N(s) 1.35 -1.27 0.13"}}, "run_times": ["a search for a fragment's poses with the learned potential PET-MAD (99 atoms): 767 s on 16 vCPUs (Intel Xeon).", "a search for a step's saddles with the learned potential PET-MAD (99 atoms): 927 s on 16 vCPUs (AMD EPYC).", "rev-vdW-DF2 search for a saddle and its ends in our DFT code, with the learned potential PET-MAD choosing the steps, 2 runs (99 atoms): 561 to 3,165 s each on 16 vCPUs (AMD EPYC, Intel Xeon).", "rev-vdW-DF2 relaxation of a slab in our DFT code (96 atoms): 72 s on 16 vCPUs (AMD EPYC).", "rev-vdW-DF2 single point on a slab in our DFT code, with a search for lower electronic states, 3 runs (96 to 99 atoms): 51 to 1,028 s each on 16 vCPUs (Intel Xeon).", "r²SCAN+rVV10 single point on a slab in our DFT code, with a search for lower electronic states, 2 runs (96 to 99 atoms): 514 to 788 s each on 16 vCPUs (Intel Xeon).", "optB88-vdW single point on a slab in our DFT code, with a search for lower electronic states, 2 runs (96 to 99 atoms): 78 to 896 s each on 16 vCPUs (AMD EPYC, Intel Xeon).", "RPBE single point on a slab in our DFT code, with a search for lower electronic states, 2 runs (96 to 99 atoms): 80 to 153 s each on 16 vCPUs (AMD EPYC, Intel Xeon).", "searches for saddles and their ends with a learned potential, and not DFT (99 atoms): 23 s on one shared H100.", "rev-vdW-DF2 force constants of an adsorbate by finite differences in our DFT code (99 atoms): 893 s on 16 vCPUs (AMD EPYC)."]}